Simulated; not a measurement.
{"formula": "CsMgF3", "space_group": "Pm-3m", "property": "Seebeck coefficient against doping and temperature", "of": {"carriers": "holes"}, "method": {"name": "Boltzmann equation at a constant relaxation time, on HSE06's bands with spin–orbit coupling, as our own script fitted them to its levels and r²SCAN's", "program": "The DFT code and BoltzTraP2 26.3.1", "known_error": "In our only tests with gaps over 1 eV in r²SCAN, on three oxides and TiCoSb, whose gaps reach 2.2 eV, it fell short of all 14 measured coefficients, typically by a third."}, "notes": ["BoltzTraP2 interpolated the bands from 84 k-points that symmetry leaves distinct, and misses further points near the edges by about 1 meV.", "Each mass is that of one parabolic band with as many holes and the same conductivity or Seebeck coefficient.", "While one sign of carrier conducts, the coefficient depends on how the relaxation time changes with energy, and not on its length. The second set of values has scattering in proportion to the density of states, which in doped crystals missed measurements by more, nearly always falling short, and sometimes had the wrong sign.", "Doping only moves the Fermi level in the static crystal's bands, which is crude at 10²¹ per cm³. Phonon drag and polarons are left out, and whether the crystal can be so doped or so heated isn't calculated.", "The remaining notes are on the crystal's structure and ground state.", "A real form can lie above another if it is made at high pressure or temperature. DFT can also misrank two forms, as r²SCAN puts rutile above anatase, and hcp Co above bcc.", "The gap of a halide in r²SCAN is typically 25 to 35% too narrow, by our tests."], "caution": "Some of these results are doubtful; see the notes after them.", "structure": {"cell": {"a": 4.193}, "sites": [["Cs", "1a", 0, 0, 0], ["Mg", "1b", 0.5, 0.5, 0.5], ["F", "3c", 0, 0.5, 0.5]], "relaxed_in": "r²SCAN", "starting_structure": "a calculated one from the Materials Project"}, "values": {"net_doping_per_cm3": [1e+18, 1e+19, 1e+20, 1e+21], "seebeck_coefficient_microvolt_per_K": {"300 K": [711, 513, 318, 146], "600 K": [816, 618, 421, 231], "900 K": [866, 668, 470, 274]}, "seebeck_coefficient_with_scattering_by_density_of_states_microvolt_per_K": {"300 K": [641, 443, 250, 82], "600 K": [741, 543, 346, 159], "900 K": [804, 605, 408, 216]}, "conductivity_over_relaxation_time_1e18_per_ohm_m_s": {"300 K": [0.013, 0.13, 1.2, 12], "600 K": [0.01, 0.1, 1.0, 9.6], "900 K": [0.0082, 0.082, 0.82, 7.9]}, "fermi_level_below_the_valence_band_top_eV": {"300 K": [-0.15, -0.09, -0.03, 0.05], "600 K": [-0.36, -0.24, -0.12, 0.01], "900 K": [-0.6, -0.42, -0.24, -0.06]}, "conductivity_mass_in_electron_masses": {"300 K": [2.2, 2.2, 2.3, 2.4], "600 K": [2.8, 2.8, 2.8, 2.9], "900 K": [3.4, 3.4, 3.4, 3.6]}, "seebeck_mass_in_electron_masses": {"300 K": [5.4, 5.4, 5.4, 5.9], "600 K": [6.1, 6.1, 6.1, 6.3], "900 K": [6.0, 6.0, 6.0, 5.9]}, "highest_power_factor_over_relaxation_time_1e10_W_per_m_K2_s": {"300 K": 25, "600 K": 51, "900 K": 59}, "doping_at_that_power_factor_per_cm3": {"300 K": 1e+21, "600 K": 1e+21, "900 K": 1e+21}, "seebeck_coefficient_at_that_power_factor_microvolt_per_K": {"300 K": 146, "600 K": 231, "900 K": 274}, "gap_of_these_bands_eV": 8.9}, "ground_state": {"method": "r²SCAN", "program": "dft", "energy_above_hull_meV_per_atom": 48, "magnetic_order": "none"}, "notes_on_the_results": {"notes": ["The bands are r²SCAN's, corrected by a fit to HSE06's own levels at 58 k-points. Near the edges the fit misses a point that is left out of it by about 1 meV, on average.", "The bands have a gap of 8.90 eV, against a gap of 7.85 eV in r²SCAN with spin–orbit coupling.", "Within 0.3 eV of their top, the valence bands have maxima at Γ (one valley, shared by 2 bands) and at R (one valley, shared by 2 bands). Valleys with a barrier of under 15 meV between them count as one.", "The highest power factor is sought among the dopings of 10¹⁷ to 10²¹ per cm³ that give the coefficient the carriers' own sign, and leave the Fermi level within 0.5 eV of the gap. At 300, 600 and 900 K it is still rising at one of those limits.", "The remaining notes are on the crystal's structure and ground state.", "Another structure of this formula, one from Alexandria in space group R-3m, lies 47 meV per atom below the crystal."]}, "run_times": {"this_property": ["r²SCAN+SOC single point with band energies, 6 runs (5 atoms, 128 k-points): from 6 s (bands at 11 k-points) to 18 s (bands at 71 k-points) on 4 vCPUs (Intel Xeon), summing to 55 s.", "Gaussian-process model of a hybrid's correction to the bands, 3 runs: 1 s each on 4 vCPUs (AMD EPYC), summing to 3 s.", "HSE06+SOC single point with band energies, 2 runs (5 atoms, 5×5×5 k-mesh, light settings): 20 s (bands at 28 k-points) and 21 s (bands at 20 k-points) on 16 vCPUs (AMD EPYC).", "BoltzTraP2, band interpolation and Boltzmann transport (5 atoms, 7 bands, 84 irreducible k-points): 7 s on 4 vCPUs (AMD EPYC).", "BoltzTraP2, band interpolation and search for valleys (5 atoms, 7 bands, 84 irreducible k-points): 3 s on 4 vCPUs (AMD EPYC).", "Together these used 15 vCPU-minutes."]}}